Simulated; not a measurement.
{"formula": "SiC", "space_group": "F-43m", "property": "band gap's change with temperature", "method": {"name": "the non-adiabatic theory of Allen, Heine and Cardona, with r²SCAN's electrons and harmonic phonons from displaced atoms in a supercell, and a learned potential's thermal expansion", "program": "VASP 6.6.1, with our DFT code for the Born charges, the electronic permittivity and the expansion's effect on the gap; UPET 0.3.1 for the learned potentials; phonopy 4.13.0 to test the phonons; and our own scripts for the force constants, the longest polar waves, Fröhlich's estimate and the expansion", "known_error": "In our tests on tetrahedral group IV, III–V and II–VI semiconductors, 12 slopes near 300 K were typically 12% off measurement, mostly too gentle, and 15 zero-point shifts 40% off (most against the values in Miglio et al., arXiv:2011.12765), mostly too large in size, but other crystals may err far more: in LiH the method missed nearly all of the gap's measured fall from 0 to 300 K."}, "notes": ["Each shift, and each change of the cell, is from the static crystal, whose atoms are at rest. A band edge's shift is positive upward in energy. The edges' wave vectors are the ground state's, and a real or warm crystal may order its valleys otherwise. Excitons, spin–orbit coupling and the phonons' anharmonicity are left out.", "The thermal expansion is by the quasi-harmonic approximation to first order, in the learned potential PET-OMAD, on a structure that the potential relaxed and DFT didn't. Its strains are put on the cell that is given, and DFT gives their effect on the gap.", "Such potentials' expansions are typically 10 to 20% off measurement, and sometimes far more.", "The phonons were calculated in one supercell, of 128 atoms and with one wave vector for its electrons, and interpolated to a mesh of 36×36×36, with a correction for longer polar waves.", "The interpolation has the atoms' dipoles but not their quadrupoles, which overstates the piezoelectric coupling to sound, and can steepen the gap's fall by a few hundredths of a meV/K.", "Fröhlich's binding, αħω, is what the field of the polar phonons alone would give a carrier at its band edge, and is only for comparison. Its mass is the square of the mean of √m over directions and over the edge's bands, a polar phonon's energy from the edge.", "The gap at 300 K is the ground state's gap plus the shift, so it has that gap's error.", "The remaining notes are on the crystal's structure and ground state.", "The gap in r²SCAN is typically 20 to 30% too narrow, by our tests."], "caution": "The crystal's structure or ground state is in some doubt; see the notes after the results.", "structure": {"cell": {"a": 4.356}, "sites": [["Si", "4a", 0, 0, 0], ["C", "4c", 0.25, 0.25, 0.25]], "relaxed_in": "r²SCAN", "starting_structure": "a measured one from the Crystallography Open Database"}, "values": {"slope_at_300_K_meV_per_K": -0.17, "zero_point_shift_meV": -182, "shift_at_300_K_meV": -206, "change_from_0_to_300_K_meV": -24, "band_gap_at_300_K_in_r²SCAN_eV": 1.51, "by_vibrations_at_a_fixed_lattice": {"slope_at_300_K_meV_per_K": -0.18, "zero_point_shift_meV": -187, "shift_at_300_K_meV": -212}, "by_thermal_expansion": {"slope_at_300_K_meV_per_K": 0.0, "zero_point_shift_meV": 5, "shift_at_300_K_meV": 6}, "valence_edge_at_a_fixed_lattice": {"at": "Γ", "slope_at_300_K_meV_per_K": 0.11, "zero_point_shift_meV": 120, "shift_at_300_K_meV": 136}, "conduction_edge_at_a_fixed_lattice": {"at": "X", "slope_at_300_K_meV_per_K": -0.06, "zero_point_shift_meV": -67, "shift_at_300_K_meV": -76}, "frohlich_coupling": {"hole": 0.52, "electron": 0.3}, "frohlich_binding_meV": {"hole": 63, "electron": 37}, "frohlich_mass_m_e": {"hole": 0.91, "electron": 0.31}, "mean_electronic_permittivity": 6.5, "mean_static_permittivity": 9.8, "mean_polar_phonon_meV": 121, "mean_phonon_meV": 75, "rms_displacement_along_one_axis_pm": {"C": {"0 K": 4.7, "300 K": 5.4}, "Si": {"0 K": 3.9, "300 K": 4.9}}, "volume_change_in_a_learned_potential_percent": {"0 K": 0.84, "300 K": 0.91}}, "measured": ["The measured band gap is 2.42 eV, at 2 K, taken here to be of the form with space group F-43m (quoted by Camargo-Martínez and Baquero, arXiv:1206.3780, 2012).", "A measured gap includes the effects of vibrations and of spin–orbit coupling, which usually narrow it, and an optical one is lower again by the exciton's binding. Where the gap is indirect, a value that isn't said to be direct or indirect may be the lowest direct gap.", "Measured: band gap 2.2 eV (3C, 298 K).", "Measured: band gap 2.3 eV (β (cubic, 3C)).", "Measured: band gap 2.2 eV (3C, bulk).", "Measured: electronic permittivity 6.52 (3C, 300 K).", "Measured: electronic permittivity 6.38 (3C, infrared transmission).", "Measured: electronic permittivity 6.38 (3C, 298 K).", "Measured: static permittivity 10 (3C)."], "ground_state": {"method": "r²SCAN", "program": "our DFT code", "energy_above_hull_meV_per_atom": 0, "band_gap_eV": 1.71, "magnetic_order": "none"}, "notes_on_the_results": {"notes": ["A second learned potential, PET-MAD, gives its own expansion, likewise of a structure that it relaxed, which moves the gap by +5 meV at 0 K and +6 meV at 300 K, with a slope of +0.005 meV/K.", "Halving that mesh moves the shifts at 0 and 300 K by 3 and 2 meV, and the slope by 0.00 meV/K.", "In VASP's runs for the vibrations, the gap between the wave vectors of the ground state's edges is 1.72 eV before any shift.", "The remaining notes are on the crystal's structure and ground state.", "One structure of this formula that might lie lower, SiC (space group R3m, with 98 atoms in its primitive cell), went uncalculated, so the energy above the hull may be too low."]}, "run_times": {"this_property": ["Our DFT code, r²SCAN single point, 8 runs (2 atoms): from 1 s (432 k-points) to 3 s (12×12×12 k-mesh) on 4 vCPUs, summing to 14 s.", "Our DFT code, r²SCAN DFPT permittivity and Born charges with their ground state (2 atoms, 432 k-points, 576-point k-mesh for the field's response in a reduced basis): 7 s on 4 vCPUs (Intel Xeon).", "The learned potential PET-OMAD, relaxation, and quasi-harmonic phonons in supercells (2-atom unit cell): 23 s on 4 vCPUs (AMD EPYC).", "Our DFT code, r²SCAN single point with band energies, 7 runs (2 atoms, 432 k-points, bands at 51 k-points): 1 to 2 s each on 4 vCPUs, summing to 12 s.", "The learned potential PET-MAD, relaxation, and quasi-harmonic phonons in supercells (2-atom unit cell): 33 s on 4 vCPUs (AMD EPYC)."]}}